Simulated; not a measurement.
{"formula": "HgCd3O4", "space_group": "Pmn2_1", "property": "lattice thermal conductivity", "of": {"temperature_K": 300}, "method": {"name": "the phonons' Boltzmann equation with three-phonon, four-phonon and isotope scattering but none by electrons, and wave-like tunnelling between branches, on forces from r²SCAN", "program": "The DFT code, phono3py 4.13 and FourPhonon 1.3, with our own scripts for the force constants", "known_error": "In our test of r²SCAN near 300 K on 44 crystals that are bonded in three dimensions, it lay typically 13% above single crystals' measured values and 50% above polycrystals', and one in ten was off by a factor of 2. None of those was a metal or a magnet, or held hydrogen."}, "notes": ["Hg and Cd are ordered here on sites with like surroundings, over which a real sample may mix them at random. The conductivity is the ordered model's. Scattering by disorder is left out, so the disordered alloy's may be several times lower, above all where it mixes unlike masses.", "The conductivity is a mean over directions, for the perfect lattice as it is at 0 K, whether or not that survives to this temperature.", "The force constants were fitted to the forces in 86 randomly displaced supercells, without the long-range forces of Born charges, which need a gap.", "In r²SCAN the crystal has no gap, or one of under 0.1 eV. Heat that electrons carry, which is most of a good metal's, is left out, and so is their scattering of phonons. In our test, InAs, InSb and black phosphorus, whose calculated gaps are under 0.1 eV, came within 13% of their measured conductivities. Cu, TiC and θ-TaN came within 15% of the lattice's part in published calculations that have that scattering, but W was 4 times as high. Al was about 2 to 3.5 times as high as published even without it. TiN, HfN, TaC and NbC, which were checked for their high values, were 4 to 9 times as high as published lattice parts.", "The strongest bonds set the cubic forces' share, which says little of a loosely held atom.", "The carriers' medians are weighted by the heat that each mode carries, and that of the free path needn't be the product of the other two. These medians follow whichever modes still carry the heat, so more scattering can raise them.", "Branches are counted from the lowest at each wavevector.", "The phonons' mesh has 441 wavevectors, and a listed mode's share of the heat is that of all its equivalent wavevectors together. The modes nearest Γ also stand for the longer waves that the mesh misses, so their shares, and those of the lowest frequencies, depend on the mesh. The four-phonon rates are sampled at random, so the lifetime and share of a mode that is scattered mostly that way can be far off.", "Tunnelling between branches is in the conductivity, and is left out of the shares of the heat and of the medians.", "An element's sites are numbered in the order in which the structure lists them.", "The heat capacity and the diffusivity too are the vibrations' alone.", "The supercells' electrons are smeared by 0.2 eV, which weakens any anomaly that comes from the Fermi surface.", "Wavevectors q are in the reciprocal axes of the conventional cell.", "The values leave out spin–orbit coupling."], "caution": "The crystal's structure or ground state is in some doubt; see the notes after the results.", "values": {"conductivity_W_per_m_K": 1.8, "conductivity_by_axis_W_per_m_K": {"a": 1.6, "b": 1.5, "c": 2.3}, "isotopically_pure_conductivity_W_per_m_K": 1.8, "conductivity_in_100_nm_grains_W_per_m_K": 1.7, "conductivity_by_axis_within_one_100_nm_grain_W_per_m_K": {"a": 1.5, "b": 1.4, "c": 2.1}, "frequency_below_which_heat_is_carried_in_100_nm_grains_cm-1": {"50%": 70, "90%": 152}, "percent_of_heat_by_the_lowest_three_branches_in_100_nm_grains": 22, "lattice_thermal_diffusivity_mm2_per_s": 0.84, "isochoric_heat_capacity_MJ_per_m3_K": 2.16, "heat_carriers": {"median_free_path_nm": 4.4, "median_speed_km_per_s": 1.3, "median_lifetime_ps": 3.4, "percent_of_heat_capacity_that_carries_half_the_heat": 8.5}, "frequency_below_which_heat_is_carried_cm-1": {"50%": 65, "90%": 150}, "percent_of_heat_by_frequency_cm-1": {"0 to 20": 11, "20 to 40": 21, "40 to 60": 14, "60 to 80": 16, "80 to 100": 11, "100 to 120": 7, "120 to 140": 6, "140 to 160": 9, "160 to 180": 2, "over 180": 4}, "percent_of_heat_by_branch": {"1": 8, "2": 13, "3": 5, "4": 5, "5": 3, "6": 2, "7 to 48": 64}, "modes_that_carry_the_most_heat": [{"branch": 4, "at": "q = (0, 1/7, 0)", "equivalent_wavevectors": 2, "frequency_cm-1": 31, "speed_km_per_s": 3.8, "lifetime_ps": 12, "percent_of_heat": 1.7}, {"branch": 3, "at": "q = (1/7, 0, 0)", "equivalent_wavevectors": 2, "frequency_cm-1": 26, "speed_km_per_s": 3.8, "lifetime_ps": 14, "percent_of_heat": 1.6}, {"branch": 2, "at": "q = (0, 1/7, 0)", "equivalent_wavevectors": 2, "frequency_cm-1": 11, "speed_km_per_s": 1.5, "lifetime_ps": 59, "percent_of_heat": 1.3}, {"branch": 3, "at": "q = (0, 0, 1/9)", "equivalent_wavevectors": 2, "frequency_cm-1": 22, "speed_km_per_s": 3.4, "lifetime_ps": 12, "percent_of_heat": 1.2}, {"branch": 2, "at": "q = (1/7, 1/7, 0)", "equivalent_wavevectors": 4, "frequency_cm-1": 14, "speed_km_per_s": 1.5, "lifetime_ps": 26, "percent_of_heat": 0.9}, {"branch": 4, "at": "q = (0, 1/7, 1/9)", "equivalent_wavevectors": 4, "frequency_cm-1": 37, "speed_km_per_s": 3.0, "lifetime_ps": 5.6, "percent_of_heat": 0.8}, {"branch": 2, "at": "q = (0, 0, 1/9)", "equivalent_wavevectors": 2, "frequency_cm-1": 8, "speed_km_per_s": 1.3, "lifetime_ps": 55, "percent_of_heat": 0.8}, {"branch": 2, "at": "q = (1/7, 1/7, 2/9)", "equivalent_wavevectors": 8, "frequency_cm-1": 21, "speed_km_per_s": 1.8, "lifetime_ps": 9.7, "percent_of_heat": 0.7}], "heat_capacity_weighted_anharmonic_linewidth_percent_of_frequency": 3.4, "cubic_forces_at_classical_thermal_displacements_percent_of_harmonic": 26, "four_phonon_percent_of_heat_carrying_phonons_scattering": 23, "tunnelling_percent_of_conductivity": 15}, "structure": {"cell": {"a": 7.36, "b": 6.37, "c": 5.66}, "sites": [["Hg", "2a", 0, 0.1674, 0], ["Cd", "2a", 0, 0.835, 0.4926], ["Cd", "4b", 0.2489, 0.3326, 0.4929], ["O", "2a", 0, 0.1661, 0.589], ["O", "2a", 0, 0.8243, 0.1002], ["O", "4b", 0.2434, 0.6626, 0.6007]], "relaxed_in": "r²SCAN", "starting_structure": "a calculated one from the Alexandria database"}, "ground_state": {"method": "r²SCAN", "program": "dft", "energy_above_hull_meV_per_atom": 113, "magnetic_order": "none"}, "notes_on_the_results": {"notes": ["The conductivity would be 33% higher without four-phonon scattering, and 4% lower in the relaxation-time approximation.", "Our own correction for the longest sound waves, which phono3py's mesh samples poorly, gives 5% of the conductivity.", "The grains' walls are taken to scatter every phonon. The conductivity in grains includes 0.27 W/(m K) of tunnelling, which was calculated again with the walls' scattering added to the modes' widths. The values by axis within one grain include tunnelling.", "Tunnelling isn't calculated again for the mean values without four-phonon scattering and with one isotope of each element, but is held at 0.27 W/(m K).", "By the fitted force constants, the lowest optical mode at Γ is 28 cm⁻¹, moving the atoms mostly along a, with 59% of its kinetic energy on Hg and 35% on Cd (18% on Cd1 and 17% on Cd2); and the lowest mode of the waves that double the cell, at q = (0, 1/2, 0), is 17 cm⁻¹, moving the atoms mostly along a, with 60% of its kinetic energy on Hg and 33% on Cd (25% on Cd2). Under 40 cm⁻¹ the fit can be off by tens of cm⁻¹, and can hide a weak instability. A mode can be low because its atoms are heavy, so these shares needn't show which atom is held most loosely.", "A separate calculation of its harmonic spectrum, by frozen waves, found no imaginary mode at its own wavevectors.", "The remaining notes are on the crystal's structure and ground state.", "The ground state's bands, in r²SCAN, touch or overlap only slightly, and that functional can close a real gap."]}, "run_times": {"this_property": ["Drawing of randomly displaced supercells: 2 s on 4 vCPUs (Intel Xeon).", "r²SCAN single point, 90 runs: from 20 s (48 atoms, 30 k-points) to 2.6 min (80 atoms, 18 k-points) on 16 vCPUs, summing to 74 min.", "phono3py and FourPhonon, phonon Boltzmann transport with three-phonon scattering and randomly sampled four-phonon processes, after a fit of force constants to given forces (16 atoms, 441 three-phonon q-points): 3.3 min on 16 vCPUs (AMD EPYC).", "Together these used 21 vCPU-hours."]}}